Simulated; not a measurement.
{"formula": "Cm3AsS5Cl2", "space_group": "Cc", "property": "relaxed structure and formation energy", "method": {"name": "r²SCAN", "program": "dft", "known_error": "On compounds of Pa to Cm in our tests, with or without rVV10, it missed over 50 measured formation enthalpies by 0.07 to 0.08 eV per atom and 147 volumes by 2.2% on average."}, "notes": ["DFT took every step of the relaxation. No distortion of lower symmetry was looked for, except any that an order of spins or orbitals brings, so the crystal may be unstable against one.", "The values with spin–orbit coupling rest on a further run, with no atom moved and the spins started along c. All the others leave it out. With Pa to Cm we haven't tested the coupling's effect on the formation energy against measurement, and it can differ much between functionals and between programs.", "The hull is built from a list of measured and predicted phases of these elements, in the same method. Most of those were relaxed by a learned potential and then loosely by DFT, which in a few left the potential's cell as it was.", "In our tests the cohesive energies of Th to Cm missed by up to 1 eV per atom.", "The density takes Cm's mass number as 247.", "A label such as Cm1 counts that element's sites, in the structure's order.", "Our list of phases has no other structure of this formula, so none was compared.", "Nearly all the compounds of Cm from which the hull is built are copies of like elements' compounds, so a missing competing phase is likelier than usual.", "Curium has no stable isotope, so this crystal is radioactive.", "The gap in r²SCAN is typically 20 to 30% too narrow, by our tests.", "r²SCAN can choose the wrong magnetic order, or give one to a crystal that really has none."], "caution": "Some of these results are doubtful; see the notes after them.", "values": {"formation_energy_eV_per_atom": -1.882, "energy_above_hull_meV_per_atom": 0, "cohesive_energy_eV_per_atom": 4.75, "band_gap_eV": 2.38, "gap_is_direct": false, "least_direct_gap_eV": 2.49, "density_g_per_cm3": 6.77, "volume_Å3_per_atom": 23.37, "magnetic_order": "ferrimagnetic", "kind_of_order_is_decided_in_this_method": false, "net_moment_μB_per_formula_unit": 7.0, "formation_energy_with_spin_orbit_eV_per_atom": -1.86, "band_gap_with_spin_orbit_eV": 2.34, "dimensions_of_bonding": 3, "is_polar": true, "nearest_neighbours_Å": {"As–S": 2.27, "Cm–S": 2.77, "Cm–Cl": 2.82}, "neighbours": {"Cm1": "7 S at 2.77 to 2.99 Å and 2 As at 3.45 and 3.49 Å [1 more As at 3.65 Å]", "Cm2": "5 S at 2.81 to 3.08 Å and 3 Cl (1 at 2.82, 1 at 2.90 and 1 at 3.19 Å)", "Cm3": "5 S at 2.77 to 2.97 Å and 3 Cl (1 at 2.82, 1 at 2.87 and 1 at 3.28 Å)", "As": "3 S at 2.27 Å and 2 Cm at 3.45 and 3.49 Å", "S1, S4 and S5": "1 As at 2.27 Å and 3 Cm at 2.84 to 3.08 Å", "S2 and S3": "4 Cm at 2.77 to 2.91 Å", "Cl1": "3 Cm (1 at 2.82, 1 at 2.90 and 1 at 3.28 Å, the nearest two 137° apart)", "Cl2": "3 Cm (1 at 2.82, 1 at 2.87 and 1 at 3.19 Å)"}, "lowest_mixture_of_other_formulas": [{"formula": "CmSCl", "space_group": "P2_1/c", "share_of_atoms": 0.545, "formation_energy_eV_per_atom": -2.41, "structure_is_by_analogy": true}, {"formula": "Cm10S19", "space_group": "P4_2/n", "share_of_atoms": 0.264, "formation_energy_eV_per_atom": -1.977, "structure_is_by_analogy": true}, {"formula": "As4S4", "space_group": "P2_1/c", "share_of_atoms": 0.145, "formation_energy_eV_per_atom": -0.169, "structure_is_from": "the Materials Project"}, {"formula": "As2S3", "space_group": "P2_1/c", "share_of_atoms": 0.045, "formation_energy_eV_per_atom": -0.168, "structure_is_from": "the Materials Project"}], "energy_above_that_mixture_meV_per_atom": -14}, "structure": {"cell": {"a": 21.849, "b": 6.846, "c": 6.957, "beta": 98.83}, "sites": [["Cm", "4a", 0, 0.2015, 0], ["Cm", "4a", 0.1535, 0.2064, 0.6497], ["Cm", "4a", 0.3005, 0.2086, 0.1328], ["As", "4a", 0.4543, 0.1896, 0.9406], ["S", "4a", 0.0315, 0.4262, 0.6675], ["S", "4a", 0.0737, 0.0545, 0.3294], ["S", "4a", 0.2296, 0.0561, 0.3936], ["S", "4a", 0.3858, 0.0547, 0.4699], ["S", "4a", 0.4194, 0.4186, 0.1327], ["Cl", "4a", 0.1617, 0.3968, 0.0119], ["Cl", "4a", 0.2864, 0.4011, 0.7704]], "relaxed_in": "r²SCAN", "before_relaxation": {"source": "a guess, made by putting other elements into another crystal's structure, with its cell estimated from like compounds, by learned potentials and a fit to DFT's volumes", "space_group": "Cc", "cell": {"a": 21.777, "b": 6.842, "c": 6.99, "beta": 98.83}, "sites": [["Cm", "4a", 0, 0.2008, 0], ["Cm", "4a", 0.1538, 0.2057, 0.6501], ["Cm", "4a", 0.3007, 0.2089, 0.131], ["As", "4a", 0.4554, 0.1893, 0.9388], ["S", "4a", 0.032, 0.4277, 0.6693], ["S", "4a", 0.0738, 0.0551, 0.3297], ["S", "4a", 0.2299, 0.0561, 0.3929], ["S", "4a", 0.386, 0.0558, 0.4689], ["S", "4a", 0.4194, 0.4179, 0.1332], ["Cl", "4a", 0.1615, 0.3995, 0.0083], ["Cl", "4a", 0.2863, 0.4046, 0.773]]}}, "notes_on_the_results": {"notes": ["Through its 7 S, Cm1 shares edges with 5 Cm and 2 As, and corners with 6 Cm and 1 As. Through its 5 S and 3 Cl, Cm2 shares a face with 1 Cm, edges with 6 Cm, and corners with 5 Cm and 1 As. Through its 5 S and 3 Cl, Cm3 shares a face with 1 Cm, edges with 5 Cm and 1 As, and corners with 5 Cm and 1 As. Through its 3 S, As shares edges with 3 Cm, and corners with 3 Cm.", "The formation energy is relative to antiferromagnetic distorted double hcp Cm, black As (not its usual form), orthorhombic S₈ and Cl₂ molecules.", "The relaxed crystal is itself among the listed phases, one built by analogy with a form of Pr₃AsS₅Cl₂.", "The magnetic order is undecided, since the lowest states are too close to rank with confidence.", "The gap depends on the order: in r²SCAN and on the same k-points, another state, with opposed spins and no net moment, has a gap that is 0.09 eV wider.", "The band gap is indirect, from a point near k = (0, 0.15, 0) to the zone-boundary point k = (1, 0, 0). Both edges of the gap belong to the majority spin. The least direct gap within one spin lies at a point near k = (1, 0.07, 0). Here k is in the reciprocal axes of the conventional cell."]}, "run_times": {"relaxation_and_ground_state": ["r²SCAN single point, 36 runs (spin-polarised): from 24 s (22 atoms, 25 k-points, light settings) to 4.7 min (44 atoms, 50 k-points) on 16 vCPUs, summing to 42 min.", "r²SCAN relaxation (22 atoms, 25 k-points, spin-polarised, 6 steps): 2.2 min on 16 vCPUs (Intel Xeon).", "r²SCAN single point with band energies, 4 runs (22 atoms, spin-polarised): from 54 s (15 k-points, bands at 19 k-points) to 5.2 min (100 k-points, bands at 34 k-points) on 16 vCPUs (Intel Xeon), summing to 15 min.", "r²SCAN+SOC single point with band energies (22 atoms, 15 k-points, bands at 19 k-points): 9.2 min on 16 vCPUs (Intel Xeon).", "Together these used 18 vCPU-hours."]}}